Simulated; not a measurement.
{"formula": "Fr2NpO3", "space_group": "Cmc2_1", "property": "magnetic ground state among collinear orders", "method": {"name": "r²SCAN+rVV10", "program": "dft", "known_error": "On compounds of Ce, Yb and the actinides in our tests, it told rightly whether a magnet has a net moment or is an antiferromagnet in 29 of 41, and gave moments to 30 of 43 that have no magnetic order."}, "notes": ["The moments are spins alone, and a site's is that within a sphere whose radius is about 0.4 of its atom's shortest bond.", "A label such as O1 counts that element's sites, in the structure's order.", "The values with spin–orbit coupling rest on a further run, with no atom moved and the spins started along c. All the others leave it out. A small change in an actinide's spin doesn't show that the coupling matters little.", "Nearly all the compounds of Fr from which the hull is built are copies of like elements' compounds, so a missing competing phase is likelier than usual.", "A partly filled 5f shell has several states in r²SCAN, and a calculation can end in one that is up to 0.1 eV per atom above the lowest, with another gap and another ranking of the magnetic orders.", "The moments on neptunium are the spins alone, without the orbital moment, which opposes the spin and is usually as large or larger. The real moments on neptunium, and their order, may be quite different, or they may vanish.", "r²SCAN puts the filled 5f levels of neptunium too high and the empty ones too low, so the real gap may be much wider than r²SCAN's, as it was by 1.5 to 2 eV in our tests of three dioxides."], "caution": "Some of these results are doubtful; see the notes after them.", "values": {"magnetic_order": "antiferromagnetic", "kind_of_order_is_decided_in_this_method": false, "net_moment_μB_per_formula_unit": 0.0, "site_moments_μB": {"Np": [2.3, -2.3], "O1": [0.06, -0.06], "O2": [0.05, -0.05]}, "with_spin_orbit": {"sizes_of_spin_moments_μB": {"Np": 2.17}}, "without_it_on_the_same_k_points": {"sizes_of_spin_moments_μB": {"Np": 2.3}}, "list_of_orders_from_another_structure_or_filling": [{"order": "the ground state's order (spins opposed in none of the Np–Np pairs at 3.52 Å and half at 7.02 Å)", "energy_meV_per_magnetic_atom": -62}, {"order": "spins opposed in half of the Np–Np pairs at 3.52 Å and half at 7.02 Å", "energy_meV_per_magnetic_atom": -59}, {"order": "spins opposed in half of the Np–Np pairs at 3.52 Å and none at 7.02 Å", "energy_meV_per_magnetic_atom": -46}, {"order": "spins opposed in half of the Np–Np pairs at 3.52 Å and all at 7.02 Å", "energy_meV_per_magnetic_atom": -42}, {"order": "spins opposed in all of the Np–Np pairs at 3.52 Å and half at 7.02 Å", "energy_meV_per_magnetic_atom": -14.0}, {"order": "parallel spins", "energy_meV_per_magnetic_atom": 0}]}, "structure": {"cell": {"a": 11.718, "b": 7.734, "c": 6.463}, "sites": [["Fr", "8b", 0.1646, 0.1423, 0], ["Np", "4a", 0, 0.4145, 0.4768], ["O", "4a", 0, 0.1543, 0.4331], ["O", "8b", 0.1176, 0.4901, 0.7331]], "relaxed_in": "r²SCAN+rVV10", "starting_structure": "a guess, made by putting other elements into another crystal's structure, with its cell estimated from like compounds, by learned potentials and a fit to DFT's volumes"}, "ground_state": {"method": "r²SCAN+rVV10", "program": "dft", "energy_above_hull_meV_per_atom": 13}, "notes_on_the_results": {"notes": ["By their coarse meshes of k-points, the list's energies can be several meV off.", "The magnetic order is undecided, since the lowest states are too close to rank with confidence. One of them has a net moment of 3.0 μB per formula unit, and the values are for another. Spins are parallel out to 6.46 Å, and opposed in half of the Np–Np pairs at 7.02 Å and in half at 7.16 Å. The spins form (110) layers 1.1 to 5.4 Å apart, two up and two down.", "This is the lowest state found from ten collinear starts. The list's distances and energies, per Np, are from rougher runs with fewer k-points, on the structure to which parallel spins first relaxed. With the two compared states relaxed and with the full k-points, this state lies 0.2 meV per Np below parallel spins. The list leaves out further states, from −13.8 up.", "Parallel spins gain 76 meV per Np by a distortion that changes the crystal's symmetry, to which an opposed order led, and the comparison allows for that. Much of that gain may come from another filling of the f orbitals, and not from the atoms' moves.", "In its magnetic order, a distortion strains the crystal by up to 0.7% and shifts atoms by up to 0.06 Å, which is averaged out in the structure that is given.", "The list is from before parallel spins gained 76 meV per Np, so its differences hold much of that gain, and aren't couplings of the spins."]}}